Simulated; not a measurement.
{"material": "amorphous B₀.₆Sc₀.₄O₁.₅ on monolayer WSe₂", "family": "amorphous insulators on monolayer channels", "design": {"channel": "WSe2", "host": "B", "guest": "Sc", "share": 0.4, "nitrogen": 0}, "what": "one periodic stack of amorphous B₀.₆Sc₀.₄O₁.₅ and monolayer WSe₂, with two interfaces", "formula": "Sc23W12B35H8O91Se24", "method": "A stack is periodic, with one perfect trigonal prismatic sheet of 12 formula units between the two faces of a film of the insulator. The film was melted and quenched alone by the learned potential PET-MAD, with every mass set to 25 u, and four hydrogens on each face, which extra anions balance (two H₂O in an oxide). Restraints kept it within 21 Å, the anions apart, and each hydrogen on an anion near its face. That potential, with D3's dispersion, laid the sheet on the film and set the stack's height. Then r²SCAN+rVV10 relaxed its atoms for up to about eight steps at Γ, and r²SCAN at one other k-point lined up the sheet and the film's middle by the potentials at their atoms. The insulator's edges are medians over 6 cells of the glass alone, which PET-MAD quenched and r²SCAN relaxed. They are from PBE0 with 1/ε∞ of exact exchange, in one snapshot of PET-MAD's zero-point and 300 K vibrations. The sheet is cut from the 2H crystal, as r²SCAN+rVV10 relaxes that. Its edges are the free sheet's in HSE06, each moved as spin–orbit coupling moves r²SCAN's. The code is our DFT code, but for the crystal, the spin–orbit shifts and the glass's ε∞, which are VASP's.", "check_against_measurements": {"summary": "This method failed its check, against 20 barriers for holes by photoemission on MoS₂ and WS₂ of one or more layers. A change of insulator was 1.31 eV off (root mean square), where 0.5 was allowed and predicting no change gives 1.28. The values were 1.0 eV off, and the worst, one each of TiO₂ and ZnO, 2.5 eV. Three changes of channel on silica were 0.95 eV off, against 0.57. Six conduction edges by internal photoemission were from 0.4 eV too low to 1.4 eV too high. These figures are from before hydrogen was tethered to the anions in the melt. The channel's gap, which the barrier for electrons subtracts, is unchecked, as are the density, the permittivity and the bonds.", "properties": {}}, "caveats": ["The barriers rest on the dipoles of the film's faces, which the potential and the assumed amount of hydrogen set, and the standard errors leave that out. The potential feels no long-range field, and nothing keeps a film unpolarised. So a stack's barriers are for the film's middle, between faces whose own can differ by 2 eV. An insulator that is grown on a sheet may meet it quite differently, and its screening of the sheet's gap isn't included.", "A stack has a gap if r²SCAN gives it over 0.3 eV at its one k-point. The others are averaged in, and the mean is unsound if they are the majority.", "By our own rule, a cell is partly crystallised if its cations' strongest Bragg peak is over half a perfect crystal's. Glassy ones have 0.15 to 0.4 of it, and some lie between.", "The hybrid's gaps of these glasses can miss those of real films by about 2 eV either way. Silica's is 9.9 eV against a measured 8.9 (Afanas'ev and Stesmans, 2000).", "The quick quench leaves defects in some films, such as molecules of water, or silicon with under four anions."], "this_stack": {"electron_barrier_ev": 1.594, "hole_barrier_ev": 4.399, "r2scan_gap_at_one_k_point_ev": 1.813}, "mean_of_all_stacks": {"electron_barrier_ev": 2.166, "hole_barrier_ev": 3.831, "percent_with_a_gap": 100.0}, "partly_crystallised": false, "strongest_bragg_peak_of_the_cations": 0.134, "closest_pair_across_without_hydrogen": {"atoms": "Se–O", "angstrom": 2.99}, "hydrogens_on_no_anion": 0, "quench_ps": 15.0, "structure_from_learned_potential": {"lattice_angstrom": [[11.424, 0.0, 0.0], [-5.712, 9.894, 0.0], [0.0, 0.0, 26.782]], "sites_fractional": [["W", 0.1609, 0.668, 0.0616], ["Se", 0.8278, 0.3352, 0.9993], ["Se", 0.8265, 0.335, 0.1234], ["W", 0.3273, 0.0012, 0.0617], ["Se", 0.9948, 0.6693, 0.9993], ["Se", 0.9938, 0.6675, 0.1238], ["W", 0.1608, 0.1689, 0.0623], ["Se", 0.8284, 0.835, 0.9992], ["Se", 0.8268, 0.8349, 0.124], ["W", 0.3275, 0.5027, 0.0626], ["Se", 0.9952, 0.1684, 0.9997], ["Se", 0.9934, 0.1684, 0.1239], ["W", 0.4942, 0.8348, 0.0617], ["Se", 0.1614, 0.5015, 0.9996], ["Se", 0.16, 0.5018, 0.1242], ["W", 0.4944, 0.3355, 0.0618], ["Se", 0.1597, 0.0012, 0.0011], ["Se", 0.1611, 0.0016, 0.1242], ["W", 0.6611, 0.6686, 0.0617], ["Se", 0.3275, 0.3367, 0.0008], ["Se", 0.3284, 0.3356, 0.1244], ["W", 0.8274, 0.0013, 0.0615], ["Se", 0.4938, 0.6682, 0.0001], ["Se", 0.4951, 0.6693, 0.1243], ["W", 0.6606, 0.1681, 0.0613], ["Se", 0.3277, 0.835, 0.9993], ["Se", 0.3275, 0.8348, 0.1237], ["W", 0.8276, 0.5022, 0.0614], ["Se", 0.4934, 0.1685, 0.9995], ["Se", 0.4939, 0.1678, 0.1233], ["W", 0.9934, 0.8343, 0.0622], ["Se", 0.6604, 0.5017, 0.9994], ["Se", 0.6609, 0.5015, 0.1236], ["W", 0.9942, 0.3352, 0.0617], ["Se", 0.6609, 0.0012, 0.9992], ["Se", 0.6607, 0.002, 0.1235], ["O", 0.2936, 0.1395, 0.7328], ["B", 0.4839, 0.6609, 0.4556], ["O", 0.5349, 0.1126, 0.5677], ["O", 0.5556, 0.4338, 0.5399], ["O", 0.0811, 0.6331, 0.6705], ["O", 0.6011, 0.854, 0.8282], ["B", 0.4595, 0.1282, 0.603], ["O", 0.3215, 0.0373, 0.6089], ["O", 0.9559, 0.0055, 0.428], ["O", 0.1436, 0.8169, 0.5919], ["O", 0.4776, 0.3968, 0.6956], ["Sc", 0.7038, 0.8038, 0.6935], ["O", 0.3904, 0.5848, 0.7794], ["O", 0.8171, 0.0763, 0.5217], ["O", 0.7656, 0.5279, 0.4767], ["B", 0.2174, 0.0702, 0.8739], ["O", 0.982, 0.463, 0.7997], ["B", 0.2764, 0.9137, 0.5865], ["O", 0.6613, 0.3581, 0.3053], ["O", 0.592, 0.308, 0.2293], ["O", 0.5046, 0.2271, 0.6374], ["B", 0.2929, 0.8015, 0.7181], ["B", 0.1476, 0.4862, 0.3888], ["Sc", 0.9903, 0.1602, 0.5518], ["O", 0.7738, 0.9169, 0.3724], ["O", 0.9956, 0.5786, 0.4616], ["O", 0.1201, 0.9413, 0.885], ["O", 0.7453, 0.1383, 0.7717], ["O", 0.0873, 0.1551, 0.6207], ["B", 0.2876, 0.6472, 0.5607], ["B", 0.6973, 0.0204, 0.4971], ["O", 0.9874, 0.5921, 0.5652], ["Sc", 0.0397, 0.2984, 0.6688], ["O", 0.1299, 0.4568, 0.4401], ["O", 0.408, 0.5335, 0.4759], ["B", 0.483, 0.072, 0.3407], ["O", 0.1824, 0.0417, 0.4245], ["Sc", 0.9875, 0.7925, 0.8466], ["O", 0.6169, 0.6901, 0.4471], ["O", 0.6428, 0.5321, 0.8396], ["B", 0.4953, 0.9845, 0.5499], ["O", 0.4759, 0.7095, 0.3442], ["O", 0.3641, 0.8844, 0.5626], ["O", 0.8136, 0.8038, 0.8406], ["B", 0.2923, 0.1875, 0.5045], ["B", 0.2084, 0.6271, 0.6578], ["O", 0.7303, 0.2515, 0.6332], ["O", 0.665, 0.3348, 0.7044], ["Sc", 0.3889, 0.5068, 0.7026], ["Sc", 0.6102, 0.6733, 0.8145], ["Sc", 0.7688, 0.5112, 0.5547], ["Sc", 0.7902, 0.7632, 0.4061], ["O", 0.8142, 0.7053, 0.5646], ["O", 0.7536, 0.5507, 0.2454], ["O", 0.7096, 0.6214, 0.3557], ["O", 0.6702, 0.9455, 0.724], ["O", 0.522, 0.4249, 0.3913], ["Sc", 0.2255, 0.699, 0.4438], ["O", 0.1106, 0.3775, 0.3568], ["B", 0.3292, 0.4513, 0.7967], ["Sc", 0.0139, 0.4622, 0.514], ["B", 0.8888, 0.0267, 0.3887], ["O", 0.6321, 0.6483, 0.7378], ["B", 0.8971, 0.6139, 0.4563], ["O", 0.2837, 0.6427, 0.874], ["O", 0.3382, 0.7942, 0.7655], ["O", 0.7044, 0.4473, 0.6261], ["Sc", 0.5827, 0.892, 0.3934], ["B", 0.9761, 0.5653, 0.8219], ["O", 0.3876, 0.3747, 0.7904], ["O", 0.1956, 0.3966, 0.8085], ["O", 0.2175, 0.8639, 0.7158], ["B", 0.7222, 0.4845, 0.8271], ["B", 0.0665, 0.2515, 0.3756], ["B", 0.8233, 0.286, 0.5955], ["O", 0.2563, 0.1109, 0.8256], ["O", 0.0948, 0.983, 0.6631], ["O", 0.5758, 0.9531, 0.5252], ["O", 0.4362, 0.1272, 0.3737], ["O", 0.205, 0.6155, 0.375], ["O", 0.4055, 0.6529, 0.5734], ["O", 0.8856, 0.8791, 0.7292], ["B", 0.3744, 0.4034, 0.2998], ["O", 0.1006, 0.3498, 0.5292], ["O", 0.0008, 0.0603, 0.7893], ["O", 0.9261, 0.7302, 0.4344], ["O", 0.3145, 0.4477, 0.2658], ["B", 0.5843, 0.513, 0.3515], ["O", 0.8207, 0.7325, 0.653], ["Sc", 0.2086, 0.594, 0.8031], ["Sc", 0.4954, 0.2782, 0.7524], ["O", 0.6856, 0.0175, 0.4475], ["B", 0.9732, 0.9456, 0.7667], ["O", 0.3244, 0.256, 0.5533], ["B", 0.3862, 0.6285, 0.8807], ["O", 0.321, 0.7464, 0.6782], ["O", 0.9466, 0.4096, 0.6999], ["O", 0.2003, 0.6412, 0.6006], ["B", 0.1016, 0.6829, 0.5852], ["Sc", 0.2895, 0.982, 0.7811], ["O", 0.2919, 0.0641, 0.5019], ["B", 0.9695, 0.537, 0.6948], ["O", 0.4983, 0.1154, 0.2897], ["B", 0.4337, 0.3826, 0.5629], ["O", 0.4352, 0.7427, 0.4422], ["O", 0.4125, 0.9674, 0.8406], ["O", 0.5153, 0.9782, 0.3519], ["O", 0.2454, 0.8766, 0.4497], ["B", 0.0292, 0.0184, 0.6298], ["O", 0.6828, 0.3712, 0.7993], ["O", 0.1297, 0.146, 0.4931], ["B", 0.0963, 0.0944, 0.4408], ["O", 0.4863, 0.6121, 0.8822], ["O", 0.9435, 0.1472, 0.3634], ["O", 0.5236, 0.6526, 0.6485], ["O", 0.2117, 0.5087, 0.67], ["Sc", 0.6898, 0.5307, 0.6885], ["O", 0.0928, 0.6869, 0.8271], ["Sc", 0.0171, 0.8028, 0.7009], ["B", 0.6555, 0.3134, 0.648], ["O", 0.8909, 0.5854, 0.7167], ["Sc", 0.2217, 0.366, 0.4744], ["B", 0.4509, 0.5923, 0.606], ["O", 0.4096, 0.4559, 0.5992], ["O", 0.146, 0.2293, 0.4102], ["Sc", 0.2802, 0.1913, 0.6637], ["O", 0.8227, 0.3499, 0.5518], ["O", 0.9179, 0.9299, 0.6014], ["B", 0.2399, 0.988, 0.4586], ["B", 0.5724, 0.2429, 0.2765], ["Sc", 0.3498, 0.2281, 0.3872], ["B", 0.8506, 0.7842, 0.6037], ["O", 0.3652, 0.2868, 0.4659], ["B", 0.6771, 0.4208, 0.2588], ["O", 0.2084, 0.2991, 0.7038], ["B", 0.777, 0.0772, 0.7323], ["Sc", 0.5589, 0.4779, 0.4643], ["O", 0.8625, 0.5668, 0.8406], ["O", 0.2791, 0.1638, 0.9112], ["Sc", 0.1876, 0.2101, 0.7756], ["O", 0.5101, 0.4999, 0.3086], ["O", 0.0493, 0.8784, 0.7777], ["O", 0.4822, 0.0948, 0.7595], ["O", 0.8911, 0.144, 0.706], ["O", 0.2262, 0.6298, 0.5167], ["Sc", 0.8049, 0.3295, 0.7547], ["O", 0.9287, 0.2611, 0.6049], ["Sc", 0.5444, 0.9696, 0.7846], ["O", 0.3107, 0.2836, 0.3229], ["H", 0.4965, 0.6591, 0.32], ["H", 0.2183, 0.3884, 0.266], ["H", 0.3778, 0.6712, 0.3449], ["H", 0.7822, 0.6075, 0.2748], ["H", 0.3485, 0.2481, 0.8976], ["H", 0.3715, 0.8927, 0.8636], ["H", 0.614, 0.8758, 0.8632], ["H", 0.8323, 0.8962, 0.8406]]}, "structure_after_r2scan": {"lattice_angstrom": [[11.424, 0.0, 0.0], [-5.712, 9.894, 0.0], [0.0, 0.0, 26.782]], "sites_fractional": [["W", 0.1282, 0.6679, 0.0667], ["Se", 0.7947, 0.3344, 0.0044], ["Se", 0.7955, 0.3347, 0.129], ["W", 0.2948, 0.0012, 0.0669], ["Se", 0.9614, 0.6681, 0.0043], ["Se", 0.9612, 0.667, 0.1293], ["W", 0.1282, 0.1677, 0.067], ["Se", 0.7948, 0.8343, 0.0045], ["Se", 0.794, 0.834, 0.1294], ["W", 0.2949, 0.5017, 0.0672], ["Se", 0.9619, 0.1676, 0.0044], ["Se", 0.9615, 0.168, 0.1292], ["W", 0.4614, 0.8348, 0.0669], ["Se", 0.1285, 0.5013, 0.0045], ["Se", 0.1278, 0.5012, 0.1293], ["W", 0.4618, 0.3345, 0.067], ["Se", 0.1266, 0.9997, 0.0054], ["Se", 0.1282, 0.001, 0.1295], ["W", 0.6279, 0.6675, 0.0668], ["Se", 0.295, 0.3356, 0.0052], ["Se", 0.2951, 0.3345, 0.1295], ["W", 0.7949, 0.0011, 0.0668], ["Se", 0.4608, 0.6681, 0.0047], ["Se", 0.4618, 0.6682, 0.1294], ["W", 0.6283, 0.168, 0.067], ["Se", 0.295, 0.8349, 0.0043], ["Se", 0.2946, 0.8344, 0.1292], ["W", 0.7945, 0.501, 0.0668], ["Se", 0.4618, 0.1678, 0.0047], ["Se", 0.4614, 0.1676, 0.1294], ["W", 0.9608, 0.8338, 0.0673], ["Se", 0.6279, 0.5009, 0.0043], ["Se", 0.6281, 0.5013, 0.1293], ["W", 0.9617, 0.3345, 0.0666], ["Se", 0.6283, 0.0013, 0.0045], ["Se", 0.6283, 0.0014, 0.1293], ["O", 0.2996, 0.1402, 0.733], ["B", 0.4895, 0.6607, 0.4548], ["O", 0.5394, 0.1118, 0.5647], ["O", 0.5607, 0.4338, 0.5385], ["O", 0.0918, 0.6432, 0.6704], ["O", 0.604, 0.8476, 0.8301], ["B", 0.4643, 0.1266, 0.6005], ["O", 0.327, 0.0353, 0.6065], ["O", 0.9632, 0.0059, 0.4256], ["O", 0.1485, 0.8156, 0.5885], ["O", 0.4828, 0.3913, 0.693], ["Sc", 0.71, 0.8032, 0.6918], ["O", 0.4002, 0.5858, 0.7794], ["O", 0.8248, 0.071, 0.5214], ["O", 0.7711, 0.5271, 0.4749], ["B", 0.2202, 0.0711, 0.8742], ["O", 0.996, 0.464, 0.7929], ["B", 0.2814, 0.9123, 0.5836], ["O", 0.6793, 0.3784, 0.3097], ["O", 0.6398, 0.3295, 0.2316], ["O", 0.511, 0.2246, 0.6353], ["B", 0.3041, 0.8059, 0.7175], ["B", 0.1559, 0.487, 0.3859], ["Sc", 0.9988, 0.1581, 0.5509], ["O", 0.7799, 0.9173, 0.3706], ["O", 0.0008, 0.5762, 0.4601], ["O", 0.1327, 0.936, 0.8809], ["O", 0.7409, 0.1286, 0.7781], ["O", 0.095, 0.1536, 0.6201], ["B", 0.2916, 0.6452, 0.5597], ["B", 0.7051, 0.0173, 0.4965], ["O", 0.9915, 0.5879, 0.565], ["Sc", 0.0481, 0.3073, 0.6688], ["O", 0.1409, 0.4585, 0.4373], ["O", 0.4148, 0.5328, 0.475], ["B", 0.5044, 0.0826, 0.3392], ["O", 0.1895, 0.0412, 0.4218], ["Sc", 0.993, 0.7851, 0.8469], ["O", 0.6231, 0.6919, 0.4461], ["O", 0.6541, 0.5273, 0.8313], ["B", 0.5011, 0.9831, 0.5478], ["O", 0.4814, 0.7102, 0.3429], ["O", 0.3696, 0.8827, 0.56], ["O", 0.8219, 0.8009, 0.839], ["B", 0.2975, 0.186, 0.5022], ["B", 0.2179, 0.6343, 0.6574], ["O", 0.7357, 0.2471, 0.6311], ["O", 0.6715, 0.3301, 0.7023], ["Sc", 0.4014, 0.5069, 0.7033], ["Sc", 0.6186, 0.6706, 0.8134], ["Sc", 0.7739, 0.5096, 0.5529], ["Sc", 0.7966, 0.7645, 0.4053], ["O", 0.8207, 0.7037, 0.5627], ["O", 0.7751, 0.5744, 0.2513], ["O", 0.7097, 0.6244, 0.3549], ["O", 0.6855, 0.947, 0.725], ["O", 0.5219, 0.4268, 0.3894], ["Sc", 0.23, 0.6962, 0.4418], ["O", 0.1182, 0.378, 0.3542], ["B", 0.3406, 0.452, 0.7963], ["Sc", 0.0178, 0.4596, 0.5123], ["B", 0.8965, 0.0268, 0.3861], ["O", 0.6329, 0.6444, 0.735], ["B", 0.903, 0.6126, 0.4545], ["O", 0.2976, 0.6406, 0.8737], ["O", 0.3505, 0.7905, 0.7636], ["O", 0.7109, 0.4441, 0.6244], ["Sc", 0.5889, 0.8902, 0.3925], ["B", 0.9877, 0.5628, 0.817], ["O", 0.3991, 0.3775, 0.7865], ["O", 0.2076, 0.3958, 0.8094], ["O", 0.2274, 0.8671, 0.7181], ["B", 0.7346, 0.4786, 0.8215], ["B", 0.0751, 0.2521, 0.3726], ["B", 0.8307, 0.284, 0.5941], ["O", 0.2646, 0.1192, 0.8266], ["O", 0.1038, 0.982, 0.6626], ["O", 0.5837, 0.9513, 0.5249], ["O", 0.4494, 0.1349, 0.3701], ["O", 0.2106, 0.6164, 0.3723], ["O", 0.4097, 0.6515, 0.5726], ["O", 0.8909, 0.8744, 0.7279], ["B", 0.3794, 0.4013, 0.2953], ["O", 0.1033, 0.3457, 0.5261], ["O", 0.0067, 0.0605, 0.7857], ["O", 0.9325, 0.7294, 0.4326], ["O", 0.3237, 0.4388, 0.2575], ["B", 0.5848, 0.5151, 0.3497], ["O", 0.823, 0.7303, 0.6509], ["Sc", 0.2231, 0.5964, 0.803], ["Sc", 0.5056, 0.2751, 0.7521], ["O", 0.6929, 0.0151, 0.4469], ["B", 0.9772, 0.9422, 0.7659], ["O", 0.3293, 0.2552, 0.551], ["B", 0.3974, 0.6227, 0.8815], ["O", 0.331, 0.7566, 0.6753], ["O", 0.9516, 0.4159, 0.6932], ["O", 0.2056, 0.6407, 0.5999], ["B", 0.1067, 0.6811, 0.5837], ["Sc", 0.2907, 0.983, 0.7839], ["O", 0.2966, 0.0619, 0.4998], ["B", 0.9766, 0.5437, 0.692], ["O", 0.5401, 0.1339, 0.2899], ["B", 0.4383, 0.3814, 0.5611], ["O", 0.4395, 0.7411, 0.4412], ["O", 0.4091, 0.9605, 0.8417], ["O", 0.5249, 0.9811, 0.3522], ["O", 0.2517, 0.8754, 0.4473], ["B", 0.0393, 0.0169, 0.6287], ["O", 0.6968, 0.3629, 0.7957], ["O", 0.1368, 0.1449, 0.4906], ["B", 0.1038, 0.0943, 0.4382], ["O", 0.4943, 0.6008, 0.8807], ["O", 0.9522, 0.1468, 0.3604], ["O", 0.5279, 0.6495, 0.6473], ["O", 0.2202, 0.5159, 0.6715], ["Sc", 0.696, 0.5281, 0.6863], ["O", 0.1037, 0.6849, 0.8246], ["Sc", 0.0282, 0.8045, 0.7009], ["B", 0.6612, 0.3093, 0.6462], ["O", 0.8964, 0.589, 0.7143], ["Sc", 0.2286, 0.3653, 0.4721], ["B", 0.4549, 0.5902, 0.6049], ["O", 0.4132, 0.4538, 0.5975], ["O", 0.1539, 0.2301, 0.4077], ["Sc", 0.289, 0.1944, 0.6643], ["O", 0.8294, 0.3463, 0.5501], ["O", 0.9288, 0.9279, 0.6], ["B", 0.2458, 0.9866, 0.4562], ["B", 0.6095, 0.2637, 0.2785], ["Sc", 0.3558, 0.2285, 0.3838], ["B", 0.8571, 0.7822, 0.602], ["O", 0.3725, 0.2856, 0.4638], ["B", 0.7069, 0.4432, 0.2628], ["O", 0.214, 0.3009, 0.7031], ["B", 0.7803, 0.0785, 0.7377], ["Sc", 0.5641, 0.4763, 0.4623], ["O", 0.8733, 0.5615, 0.8359], ["O", 0.2635, 0.1584, 0.9135], ["Sc", 0.1944, 0.2123, 0.7756], ["O", 0.5118, 0.5028, 0.3067], ["O", 0.0539, 0.8765, 0.7779], ["O", 0.4838, 0.0902, 0.7613], ["O", 0.8923, 0.1708, 0.7127], ["O", 0.2293, 0.6264, 0.5158], ["Sc", 0.8178, 0.3183, 0.7498], ["O", 0.9378, 0.2611, 0.6042], ["Sc", 0.5445, 0.9642, 0.7884], ["O", 0.3155, 0.2829, 0.3197], ["H", 0.502, 0.6616, 0.3178], ["H", 0.2306, 0.372, 0.2521], ["H", 0.3834, 0.6735, 0.3431], ["H", 0.7889, 0.6274, 0.2813], ["H", 0.3275, 0.2497, 0.9037], ["H", 0.3677, 0.8939, 0.8677], ["H", 0.6213, 0.8709, 0.865], ["H", 0.8375, 0.8918, 0.8432]]}, "definitions": "The barrier for holes is the channel's valence edge less the insulator's, and that for electrons is the insulator's conduction edge less the channel's. By our own rule, the glass's valence edge passes over one filled level for every 20 anions, which in oxides usually puts it 0.2 to 0.7 eV under the highest, and with nitrogen can put it further. Its conduction edge passes over up to as many empty levels that are spread over fewer than ten atoms.", "run_times": ["r²SCAN and HSE06 on the channel in our DFT code, 2 runs (3 to 12 atoms): 24 to 45 s each on 16 vCPUs (AMD EPYC, Intel Xeon).", "melt, quench and vibrations of the glass with PET-MAD, 6 runs (120 atoms): 2,357 to 3,299 s each on 4 vCPUs (AMD EPYC).", "r²SCAN relaxation of the glass in our DFT code, 6 runs (120 atoms): 150 to 556 s each on 16 vCPUs (AMD EPYC).", "levels of the glass in our DFT code, once with HSE06 and twice with dielectric-dependent PBE0, 6 runs (120 atoms): 279 to 596 s each on 16 vCPUs (AMD EPYC, Intel Xeon).", "melt and quench of the film with PET-MAD, 16 runs (157 atoms): 1,929 to 2,889 s each on 4 vCPUs (AMD EPYC).", "relaxation of the sheet on the film with PET-MAD and D3, 16 runs (193 atoms): 492 to 846 s each on 4 vCPUs (AMD EPYC).", "r²SCAN+rVV10 relaxation of the stack in our DFT code, 16 runs (193 atoms): 77 to 153 s each on 16 vCPUs (AMD EPYC, Intel Xeon)."]}